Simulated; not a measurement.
{"material": "amorphous Si₀.₈Be₀.₂O₁.₈ on Si", "family": "amorphous insulators on silicon, germanium and other cubic channels", "design": {"channel": "Si", "host": "Si", "guest": "Be", "share": 0.2, "nitrogen": 0}, "what": "one cell of amorphous Si₀.₈Be₀.₂O₁.₈", "formula": "Be9O81Si36", "method": "Quenched from the melt with the learned potential PET-MAD, which also gave the vibrations, and relaxed with its cell in r²SCAN (our DFT code). The gap with vibrations is from one snapshot, so its difference from the gap at rest is noisy. A gap is at Γ. It passes over one filled level for every 20 anions, and up to as many empty ones that are spread over fewer than ten atoms. The optical permittivity is from r²SCAN in VASP.", "check_against_measurements": {"summary": "This method failed its check, against internal photoemission from one group on 12 channels and photoemission from seven groups on silicon. Between channels, a change in the insulator's conduction edge over the channel's valence edge was 0.68 eV off (root mean square), where 0.5 was allowed and predicting no change gives 0.70. A change of insulator was 0.69 eV off for electrons, against 0.64, and 0.87 for holes, against 0.92. Without silica, both were about twice as far off as predicting no change. Against internal photoemission, the conduction edges of insulators other than silica lay 0.5 eV too low on silicon, on average, and 0.5 eV too high on germanium. Barriers for holes were 0.7 eV too high on average, and Al₂O₃'s and HfO₂'s on silicon 0.9 to 2.3 eV too high. Nine of the alloy channels weren't compared, SiGe among them. The channel's gap, which the barrier for electrons subtracts, is unchecked, as are the density, the permittivity and the bonds.", "properties": {}}, "caveats": ["By our own rule, a cell is partly crystallised if its cations' strongest Bragg peak is over half a perfect crystal's. Glassy ones have 0.15 to 0.4 of it, and some lie between.", "The hybrid's gaps of these glasses can miss those of real films by about 2 eV either way. Silica's is 9.9 eV against a measured 8.9 (Afanas'ev and Stesmans, 2000)."], "quench_ps": 14.4, "partly_crystallised": false, "density_g_cm3": 2.31, "optical_permittivity_zz": 2.218, "gap_ev": {"r2scan": 5.772, "hse06": 6.89, "dielectric_dependent_pbe0": 9.729, "dielectric_dependent_pbe0_with_vibrations": 9.364}, "cations": {"Be": {"anions_around": 3.333, "median_bond_angstrom": 1.594}, "Si": {"anions_around": 4.0, "median_bond_angstrom": 1.619}}, "largest_force_left_ev_angstrom": 0.031, "structure_from_learned_potential": {"lattice_angstrom": [[11.973, 0.0, 0.0], [0.0, 11.973, 0.0], [0.0, 0.0, 11.973]], "sites_fractional": [["Be", 0.075, 0.8765, 0.4691], ["Si", 0.1267, 0.6796, 0.0635], ["O", 0.3823, 0.295, 0.5649], ["O", 0.3241, 0.3452, 0.9883], ["Si", 0.1437, 0.6962, 0.6276], ["Be", 0.0004, 0.3645, 0.3693], ["O", 0.6323, 0.8378, 0.5479], ["Si", 0.7334, 0.6384, 0.9657], ["O", 0.4685, 0.1585, 0.4191], ["O", 0.7686, 0.9272, 0.3989], ["O", 0.2887, 0.5178, 0.8483], ["O", 0.2695, 0.7431, 0.3256], ["Si", 0.0507, 0.0685, 0.6141], ["O", 0.9219, 0.4685, 0.1593], ["Be", 0.8471, 0.0691, 0.7202], ["O", 0.5572, 0.2296, 0.6887], ["Be", 0.2531, 0.0037, 0.7063], ["O", 0.2733, 0.996, 0.0741], ["Si", 0.3579, 0.8461, 0.3338], ["O", 0.4945, 0.4629, 0.9095], ["O", 0.3256, 0.5445, 0.3672], ["O", 0.4597, 0.807, 0.4125], ["Si", 0.5742, 0.5097, 0.527], ["O", 0.0633, 0.8516, 0.3481], ["O", 0.7249, 0.8937, 0.1767], ["O", 0.9255, 0.8313, 0.185], ["O", 0.413, 0.107, 0.2151], ["O", 0.3042, 0.9171, 0.7827], ["Si", 0.4043, 0.8343, 0.7592], ["O", 0.5804, 0.2523, 0.2578], ["O", 0.8074, 0.0829, 0.2517], ["Si", 0.9602, 0.1019, 0.9371], ["O", 0.8697, 0.3649, 0.3508], ["O", 0.5907, 0.1219, 0.8778], ["O", 0.1464, 0.2939, 0.8862], ["Be", 0.8162, 0.4211, 0.4772], ["Si", 0.2718, 0.6518, 0.8536], ["O", 0.8691, 0.8419, 0.9781], ["O", 0.0435, 0.3969, 0.4954], ["Si", 0.5858, 0.3707, 0.1919], ["O", 0.7561, 0.1505, 0.7312], ["O", 0.8884, 0.0226, 0.848], ["Si", 0.4116, 0.4463, 0.3378], ["Si", 0.6355, 0.847, 0.8631], ["Si", 0.0604, 0.4596, 0.1712], ["O", 0.0128, 0.1894, 0.5658], ["O", 0.9347, 0.0019, 0.6452], ["Si", 0.5181, 0.1377, 0.2955], ["O", 0.0274, 0.3496, 0.7125], ["Si", 0.7976, 0.1458, 0.1331], ["O", 0.7447, 0.7103, 0.4105], ["Si", 0.7535, 0.8213, 0.4848], ["O", 0.6768, 0.1195, 0.0789], ["O", 0.2484, 0.1625, 0.441], ["O", 0.429, 0.804, 0.6295], ["O", 0.8498, 0.3441, 0.5724], ["O", 0.0736, 0.8097, 0.5892], ["O", 0.5129, 0.448, 0.4251], ["Si", 0.361, 0.237, 0.4462], ["O", 0.6431, 0.7185, 0.9045], ["Be", 0.9487, 0.847, 0.6468], ["O", 0.9494, 0.2196, 0.8758], ["O", 0.1223, 0.3957, 0.0714], ["O", 0.7018, 0.4358, 0.2269], ["Si", 0.0229, 0.3312, 0.8455], ["Be", 0.9421, 0.7293, 0.8999], ["O", 0.4842, 0.0102, 0.0391], ["Si", 0.0518, 0.8713, 0.217], ["Si", 0.8588, 0.8906, 0.8503], ["O", 0.667, 0.3247, 0.8544], ["O", 0.2457, 0.6788, 0.5375], ["O", 0.898, 0.5461, 0.4619], ["O", 0.9518, 0.8128, 0.7909], ["O", 0.0798, 0.0467, 0.9635], ["O", 0.2873, 0.9509, 0.3826], ["O", 0.0228, 0.6588, 0.9746], ["O", 0.5225, 0.8817, 0.8064], ["O", 0.6008, 0.0312, 0.2984], ["O", 0.3858, 0.338, 0.7725], ["O", 0.3857, 0.7167, 0.8268], ["O", 0.1815, 0.6906, 0.7569], ["O", 0.1092, 0.0043, 0.5013], ["O", 0.5369, 0.6381, 0.5363], ["Si", 0.2485, 0.0334, 0.481], ["O", 0.7638, 0.6951, 0.087], ["Si", 0.1543, 0.0572, 0.0785], ["Si", 0.7252, 0.9795, 0.2846], ["Si", 0.8291, 0.3889, 0.2213], ["O", 0.1108, 0.592, 0.3991], ["O", 0.972, 0.4384, 0.9026], ["O", 0.3128, 0.0166, 0.5934], ["Si", 0.6021, 0.0501, 0.9903], ["Si", 0.2389, 0.6394, 0.4058], ["O", 0.0821, 0.0009, 0.1801], ["O", 0.5906, 0.3413, 0.061], ["O", 0.8487, 0.6321, 0.8922], ["O", 0.7071, 0.5012, 0.4952], ["O", 0.3455, 0.3297, 0.3493], ["O", 0.0585, 0.5903, 0.6117], ["O", 0.6643, 0.932, 0.965], ["O", 0.8539, 0.8132, 0.5716], ["O", 0.8909, 0.0952, 0.0509], ["Si", 0.4667, 0.3262, 0.665], ["Si", 0.3927, 0.9981, 0.1362], ["O", 0.476, 0.4477, 0.2176], ["O", 0.1263, 0.7968, 0.1294], ["Si", 0.5154, 0.7725, 0.5321], ["O", 0.1127, 0.5846, 0.1588], ["Si", 0.3711, 0.4158, 0.8809], ["O", 0.0825, 0.3923, 0.2832], ["Si", 0.0278, 0.5385, 0.4917], ["Si", 0.6479, 0.2058, 0.7862], ["Si", 0.197, 0.303, 0.0113], ["Be", 0.7818, 0.6029, 0.4542], ["O", 0.1832, 0.1903, 0.0858], ["O", 0.5359, 0.4412, 0.6377], ["O", 0.4023, 0.8848, 0.2115], ["O", 0.7442, 0.8722, 0.7837], ["O", 0.1374, 0.0639, 0.7129], ["Be", 0.9486, 0.5535, 0.9316], ["O", 0.2333, 0.678, 0.9812], ["Si", 0.6122, 0.408, 0.9459], ["O", 0.6931, 0.5121, 0.9766], ["Si", 0.8157, 0.8181, 0.1112], ["Si", 0.9765, 0.3162, 0.594], ["O", 0.8237, 0.2757, 0.1479]]}, "structure_after_r2scan": {"lattice_angstrom": [[12.01, 0.028, 0.19], [0.028, 12.032, 0.162], [0.19, 0.162, 11.886]], "sites_fractional": [["Be", 0.0752, 0.8748, 0.4674], ["Si", 0.1234, 0.681, 0.0618], ["O", 0.381, 0.2893, 0.5718], ["O", 0.3229, 0.3429, 0.9924], ["Si", 0.1428, 0.6915, 0.6257], ["Be", 0.9968, 0.3643, 0.3704], ["O", 0.6313, 0.8306, 0.5499], ["Si", 0.7329, 0.6422, 0.9646], ["O", 0.4694, 0.1569, 0.4253], ["O", 0.7682, 0.9255, 0.4025], ["O", 0.2921, 0.5149, 0.846], ["O", 0.273, 0.7446, 0.3226], ["Si", 0.0481, 0.0642, 0.6126], ["O", 0.9196, 0.4676, 0.1572], ["Be", 0.8474, 0.0694, 0.7176], ["O", 0.564, 0.2313, 0.6849], ["Be", 0.2481, 0.9974, 0.7085], ["O", 0.2722, 0.006, 0.0816], ["Si", 0.3605, 0.8464, 0.3323], ["O", 0.4945, 0.4621, 0.9092], ["O", 0.3285, 0.5452, 0.3616], ["O", 0.4616, 0.8072, 0.4102], ["Si", 0.5729, 0.5097, 0.5237], ["O", 0.0604, 0.8467, 0.3481], ["O", 0.7245, 0.8918, 0.1814], ["O", 0.9238, 0.8228, 0.1857], ["O", 0.4107, 0.1083, 0.2241], ["O", 0.303, 0.9145, 0.7875], ["Si", 0.4043, 0.8342, 0.7596], ["O", 0.5811, 0.2479, 0.2564], ["O", 0.8045, 0.0803, 0.2536], ["Si", 0.9647, 0.1041, 0.9373], ["O", 0.8666, 0.3644, 0.3531], ["O", 0.5995, 0.1281, 0.8762], ["O", 0.1485, 0.2986, 0.8855], ["Be", 0.8155, 0.4193, 0.4798], ["Si", 0.2724, 0.6478, 0.8505], ["O", 0.8654, 0.8457, 0.9802], ["O", 0.0432, 0.3956, 0.4944], ["Si", 0.5875, 0.3667, 0.1887], ["O", 0.7656, 0.1594, 0.7279], ["O", 0.8959, 0.0279, 0.8476], ["Si", 0.4144, 0.4461, 0.3365], ["Si", 0.6348, 0.855, 0.8623], ["Si", 0.0572, 0.461, 0.1696], ["O", 0.012, 0.1879, 0.5688], ["O", 0.9311, 0.998, 0.6413], ["Si", 0.5175, 0.1351, 0.2996], ["O", 0.0302, 0.3484, 0.7109], ["Si", 0.7991, 0.1445, 0.1338], ["O", 0.7504, 0.71, 0.4108], ["Si", 0.7548, 0.817, 0.4877], ["O", 0.6808, 0.1196, 0.0782], ["O", 0.25, 0.161, 0.4443], ["O", 0.4263, 0.8046, 0.6285], ["O", 0.8504, 0.3442, 0.5774], ["O", 0.073, 0.8056, 0.5881], ["O", 0.5154, 0.4508, 0.421], ["Si", 0.3616, 0.2349, 0.4523], ["O", 0.6483, 0.7257, 0.9008], ["Be", 0.9459, 0.8434, 0.6469], ["O", 0.9518, 0.2253, 0.8822], ["O", 0.1217, 0.4028, 0.0672], ["O", 0.7008, 0.4309, 0.2246], ["Si", 0.0254, 0.3354, 0.8459], ["Be", 0.9412, 0.7318, 0.8988], ["O", 0.481, 0.0293, 0.0389], ["Si", 0.0479, 0.867, 0.216], ["Si", 0.8607, 0.8979, 0.8521], ["O", 0.67, 0.3325, 0.8459], ["O", 0.2462, 0.6746, 0.5344], ["O", 0.9001, 0.545, 0.4619], ["O", 0.9501, 0.8166, 0.7909], ["O", 0.0845, 0.0497, 0.9623], ["O", 0.288, 0.949, 0.3825], ["O", 0.0209, 0.6627, 0.9744], ["O", 0.5224, 0.8818, 0.8027], ["O", 0.5982, 0.0276, 0.3017], ["O", 0.3906, 0.3317, 0.7791], ["O", 0.386, 0.714, 0.8252], ["O", 0.1819, 0.6852, 0.7545], ["O", 0.1087, 0.0023, 0.499], ["O", 0.5336, 0.6366, 0.5338], ["Si", 0.2484, 0.0304, 0.4809], ["O", 0.76, 0.6948, 0.0874], ["Si", 0.1503, 0.0605, 0.0809], ["Si", 0.7231, 0.9769, 0.288], ["Si", 0.8281, 0.3854, 0.2218], ["O", 0.1141, 0.5903, 0.3973], ["O", 0.9747, 0.4442, 0.8986], ["O", 0.309, 0.0099, 0.5938], ["Si", 0.6037, 0.0566, 0.9912], ["Si", 0.241, 0.6382, 0.4022], ["O", 0.0748, 0.9978, 0.1798], ["O", 0.5971, 0.3394, 0.0571], ["O", 0.8506, 0.6356, 0.892], ["O", 0.707, 0.5003, 0.4945], ["O", 0.3484, 0.3309, 0.3563], ["O", 0.0576, 0.5869, 0.6116], ["O", 0.6543, 0.9331, 0.969], ["O", 0.8521, 0.8078, 0.5754], ["O", 0.8937, 0.0921, 0.0526], ["Si", 0.4675, 0.3228, 0.6661], ["Si", 0.3914, 0.0067, 0.1394], ["O", 0.4777, 0.4437, 0.2134], ["O", 0.1253, 0.7974, 0.1256], ["Si", 0.514, 0.7706, 0.5309], ["O", 0.1062, 0.5866, 0.1599], ["Si", 0.3732, 0.4135, 0.8828], ["O", 0.0792, 0.3908, 0.2811], ["Si", 0.0287, 0.5367, 0.4916], ["Si", 0.6552, 0.2132, 0.7816], ["Si", 0.1938, 0.3056, 0.012], ["Be", 0.7847, 0.6008, 0.4533], ["O", 0.1704, 0.194, 0.0894], ["O", 0.5305, 0.4402, 0.6354], ["O", 0.4059, 0.8889, 0.2086], ["O", 0.7464, 0.8913, 0.7859], ["O", 0.1307, 0.0549, 0.7129], ["Be", 0.9503, 0.5572, 0.9308], ["O", 0.2312, 0.6734, 0.9786], ["Si", 0.6142, 0.4112, 0.9413], ["O", 0.6896, 0.517, 0.972], ["Si", 0.8137, 0.8149, 0.1147], ["Si", 0.9763, 0.3143, 0.5964], ["O", 0.8278, 0.2728, 0.1503]]}, "run_times": ["r²SCAN and HSE06 on the channel's crystal in our DFT code (8 atoms): 26 s on 16 vCPUs (Intel Xeon).", "melt, quench and vibrations of the glass with PET-MAD, 6 runs (126 atoms): 2,245 to 2,468 s each on 4 vCPUs (AMD EPYC).", "r²SCAN relaxation of the glass in our DFT code, 6 runs (126 atoms): 110 to 371 s each on 16 vCPUs (AMD EPYC).", "levels of the glass in our DFT code, once with HSE06 and twice with dielectric-dependent PBE0, 6 runs (126 atoms): 200 to 376 s each on 16 vCPUs (AMD EPYC, Intel Xeon).", "melt and quench of the insulator on the channel with PET-MAD, 10 runs (230 atoms): 702 to 1,488 s each on 16 vCPUs (AMD EPYC, Intel Xeon).", "r²SCAN relaxation of the stack in our DFT code, 10 runs (230 atoms): 87 to 315 s each on 16 vCPUs (AMD EPYC, Intel Xeon)."]}